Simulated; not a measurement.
{"material": "amorphous Al₆₂Si₃₁Hf₇ oxide", "family": "amorphous high-κ oxides", "design": {"base": "Al", "second": "Si", "second_percent": 31, "third": "Hf", "third_percent": 7, "fourth": null, "fourth_percent": 0, "nitrogen": 0}, "nominal_atomic_percent": {"Al": 23.05, "Hf": 2.6, "O": 62.83, "Si": 11.52}, "method": "The learned potential PET-MAD-S 1.6 cooled 6 melts of about 100 atoms (starting temperature 3500 to 4300 K) at 77 to 95 K/ps, with its pressure corrected to DFT's, to 45% of their starting temperature, and then to 300 K in a few ps. r²SCAN+rVV10 then relaxed each glass's atoms and volume at 0 K. Springs kept the hot anions from pairing. So fast a quench leaves more disorder than a real glass has, and the composition may really crystallise or unmix. VASP then calculated the cells in r²SCAN+rVV10 at one k-point, without spin. A cell counts as relaxed if no force is over 0.15 eV/Å. A learned potential proposes how the ions follow a strain or a field, and directions in which it slides are pinned. That can leave one cell's modulus a fifth too high. The moduli are Voigt's averages, an upper bound. Neighbours are counted within 1.32 times the cation's usual distance to its three nearest anions, and their means are over the cations. The mean bond length averages each kind of bond's median. The formation energy is from the elements' crystals and molecules, whose runs had their own cutoff and k-meshes, with no correction. The electrons' responses are plain r²SCAN's. The spectrum is of independent electrons on a finer mesh, with the empty bands raised by HSE06's shift. Tauc's line is fitted where α is 30,000 to 200,000 per cm, and no gap is given where it ends well below the cells' lowest transitions. The index is at 633 nm, from ε∞ in a finite field, with that spectrum's dispersion.", "check_against_measurements": {"summary": "Against measurements on dense films and bulk glasses of oxides and oxynitrides, this method's mean error, and its root-mean-square error in a change, were: density 1% low and 5% (45 cases); Young's modulus 18% low and 21% (29 cases); index 1% high and 3% (34 cases); dielectric constant κ 3% low and 37% (76 cases); Tauc gap 13% low and 23% (31 cases, and 1 with no value). Over amorphous materials of all sorts, they were 1% high and 2% for 50 bond lengths, and 1% high and 13% for 53 coordination numbers. No formation energy or thermal conductivity was compared.", "properties": {"density": {"bar": "met", "least_change_taken_as_resolved": "12%"}, "Young's modulus": {"bar": "missed, with an error in a change of 21% (23% among films), against a bar of 11% and 64% for predicting no change", "least_change_taken_as_resolved": "26%"}, "refractive index": {"bar": "missed, with an error in a change of 4.1% among films, against a bar of 3.5% and 19% for predicting no change", "least_change_taken_as_resolved": "7%"}, "dielectric constant κ": {"bar": "missed, with an error in a change of 37% (45% among films), against a bar of 15% and 90% for predicting no change", "least_change_taken_as_resolved": "57%"}, "Tauc gap": {"bar": "missed, with an error in a change of 23%, against a bar of 9% and 39% for predicting no change", "least_change_taken_as_resolved": "26%"}, "mean bond length": {"bar": "missed, with an error in a change of 2.7% among films, against a bar of 2% and 22% for predicting no change", "least_change_taken_as_resolved": "4%"}, "mean coordination number": {"bar": "missed, with an error in a change of 13% (15% among films), against a bar of 10% and 69% for predicting no change", "least_change_taken_as_resolved": "17%"}}}, "density_g_per_cm3": {"mean": 3.394, "standard_error": 0.085, "cells": 6}, "youngs_modulus_gpa": {"mean": 122.438, "standard_error": 5.282, "cells": 6}, "refractive_index": {"mean": 1.648, "standard_error": 0.015, "cells": 4}, "static_dielectric_constant": {"mean": 7.487, "standard_error": 0.57, "cells": 4}, "tauc_gap_ev": {"mean": 6.107, "standard_error": 0.107, "cells": 4}, "mean_coordination": {"mean": 4.514, "standard_error": 0.064, "cells": 6}, "mean_bond_length_angstrom": {"mean": 1.792, "standard_error": 0.008, "cells": 6}, "formation_energy_ev_per_atom": {"mean": -3.142, "standard_error": 0.01, "cells": 6}, "reuss_lower_bound_on_youngs_modulus_gpa": 112.975, "neighbours": {"Al": {"O": {"number": 4.536, "median_distance_angstrom": 1.814}}, "Hf": {"O": {"number": 6.467, "median_distance_angstrom": 2.118}}, "O": {"Al": {"number": 1.669, "median_distance_angstrom": 1.814}, "Hf": {"number": 0.259, "median_distance_angstrom": 2.118}, "Si": {"number": 0.744, "median_distance_angstrom": 1.629}}, "Si": {"O": {"number": 4.043, "median_distance_angstrom": 1.629}}}, "spectrum": {"note": "Near and below the gap it includes the defect states that so fast a quench leaves.", "photon_energy_ev": [5.1, 5.6, 6.1, 6.6, 7.1, 7.6, 8.1, 8.6, 9.1], "epsilon_2": [0.001, 0.008, 0.029, 0.101, 0.256, 0.522, 0.844, 1.106, 1.349]}, "notes_on_the_results": {"remarks": ["HSE06's highest filled and lowest empty levels at Γ, which may be a defect's, lie 5.26, 5.13, 5.73, 5.45 eV apart in the cells. It puts the six levels on each side of the gap 1.21 eV further apart, on average, than r²SCAN does.", "Tauc's line is fitted to the cells' mean r²SCAN spectrum of independent electrons, raised by that much, where α is 30,000 to 200,000 cm⁻¹. α first reaches 10,000 cm⁻¹ at 6.40 eV and 100,000 cm⁻¹ at 7.60 eV.", "The cells' own indices are 1.639, 1.624, 1.693, 1.636, and those cells' mean density is 3.400 g/cm³."]}, "run_times": ["melt and quench on the learned potential PET-MAD-S 1.6 (with VASP's single points, to correct its pressure), 6 runs (97 to 102 atoms): 2,826 to 8,153 s each on 4 vCPUs (AMD EPYC, Intel Xeon).", "r²SCAN+rVV10 relaxation in VASP, 6 runs (97 to 102 atoms): 194 to 546 s each on 16 vCPUs (AMD EPYC, Intel Xeon).", "r²SCAN response to a field in VASP, 4 runs (97 to 102 atoms): 421 to 845 s each on 16 vCPUs (AMD EPYC, Intel Xeon).", "r²SCAN response to a field in VASP (again, by damped steps, as the Born charges had missed their sum rule) (97 atoms): 847 s on 16 vCPUs (AMD EPYC).", "r²SCAN+rVV10 force constants in VASP, 4 runs (97 to 102 atoms): 328 to 511 s each on 16 vCPUs (AMD EPYC).", "r²SCAN+rVV10 elastic constants in VASP, 6 runs (97 to 102 atoms): 535 to 1,375 s each on 16 vCPUs (AMD EPYC, Intel Xeon).", "HSE06 levels in VASP, 4 runs (97 to 102 atoms): 68 to 185 s each on 16 vCPUs (AMD EPYC, Intel Xeon).", "r²SCAN optical spectrum in VASP, 4 runs (97 to 102 atoms): 282 to 601 s each on 16 vCPUs (AMD EPYC, Intel Xeon)."]}